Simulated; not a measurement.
{"molecule": "Zr(MeCp)2Me(OMe)", "what": "The cross section and rate for the ionisation of methoxo(methyl)bis(methylcyclopentadienyl)zirconium by electrons, with its polarisability, in the gas", "formula": "C14H20OZr", "ligands": {"MeCp": "methylcyclopentadienyl", "Me": "methyl", "OMe": "methoxo"}, "about": "Each species is calculated as one molecule in vacuum, in its lowest form found. Molecules are chosen to fill series, and some have never been made.", "series": ["The ions of Zr(MeCp)ₙMe(OMe), in the gas"], "method": {"structure": "The lowest form found of the neutral, a singlet, from starts that the learned potential OrbMol-v2 proposed. It was relaxed in ωB97X-D3(BJ), in PySCF.", "cross_section": "The binary-encounter-Bethe (BEB) model of Kim and Rudd (Phys. Rev. A 50, 3954), a formula with no fitted constant, on the binding and kinetic energies of Hartree–Fock orbitals from PySCF 2.15.1. Those are in def2-TZVP. The level with the largest share (95%) of the orbital that ωB97X-D3(BJ)'s ion lacks is moved to ωB97M-V's vertical ionisation energy, as is any that lies above that, and the others keep Hartree–Fock's energies, which are often too deep. The rates depend strongly on those levels, so they're rougher than the peak. It's the total over all the ions that a collision gives, but leaves out excitation followed by autoionisation. Orbitals of like energies are listed together. Atoms beyond Ne have that basis uncontracted, and SBKJC core potentials, after Huo and Kim (Chem. Phys. Lett. 319, 576). Ionisation from those cores is left out.", "on_G₀W₀'s_levels": "The same sum, on ωB97X-D3(BJ)'s orbitals in that basis, with their binding energies from PySCF's G₀W₀ (density-fitted, by analytic continuation), and with no level moved. Each estimates a band of the photoelectron spectrum, without spin–orbit coupling, though beyond about 20 eV a real band often breaks up into satellites. Levels that DFT puts deeper than 40 eV only keep DFT's energies, and are marked so. A level's make-up is Löwdin's, in the free atoms' orbitals.", "dipole_and_polarisability": "ωB97M-V without its VV10 term, in PySCF, with all electrons in x2c-TZVPPall and diffuse functions. The polarisability is the electronic part alone, from the dipole in small static fields."}, "checks_against_measurements": ["On 1 measured peak cross section of a transition metal's compound, BEB on Hartree–Fock's levels is off by 0.30 Å² (2.0%), but that is too few to judge. BEB on G₀W₀'s levels is off by 9.7%.", "The rates, and the cross sections away from the peak, aren't checked.", "On 23 measured first photoelectron bands of transition metals' compounds (mostly closed shells), G₀W₀ is off by a mean of 0.25 eV (2.6%) and at most 0.7 eV, which passes the limit of 5% that was set beforehand. Their deeper levels aren't checked.", "On 16 measured polarisabilities (of hydrides, halides, three metallocenes and OsO4), ωB97M-V is off by a mean of 0.31 Å³ (3.6%), which passes the limit of 6% that was set beforehand, as do its trends. It had no case like this one, so this counts as unchecked."], "vertical_ionisation_energy_eV": {"ωB97M-V": 7.93, "PBE0-D3(BJ)": 7.57, "r²SCAN-D4": 7.36, "B2GP-PLYP-D3(BJ)": 7.77}, "Hartree–Fock_orbitals_[binding_eV,kinetic_eV,electrons]": [[8.2, 34.0, 2, "moved to the ionisation energy"], [8.8, 30.5, 2], [9.1, 30.7, 2], [9.5, 30.0, 4], [11.5, 49.8, 2], [11.8, 48.2, 2], [13.4, 28.6, 2], [13.6, 33.0, 4], [13.7, 28.3, 4], [14.1, 38.3, 4], [14.4, 27.1, 2], [14.9, 34.7, 6], [15.1, 34.2, 2], [15.5, 28.9, 4], [15.8, 30.5, 4], [16.4, 37.8, 4], [16.7, 32.4, 2], [18.6, 31.1, 4], [19.8, 32.9, 4], [20.4, 34.9, 4], [23.7, 32.6, 2], [24.3, 41.4, 4], [24.6, 38.6, 2], [26.2, 40.9, 4], [27.7, 38.2, 4], [31.9, 39.1, 4], [34.7, 69.1, 2], [41.1, 40.7, 6], [68.2, 27.7, 2], [305.6, 435.9, 28], [558.0, 794.4, 2]], "BEB_cross_section_Å²": {"8 eV": 0.0141, "10 eV": 0.971, "12 eV": 2.79, "15 eV": 6.09, "20 eV": 13.9, "30 eV": 25.7, "50 eV": 35.7, "70 eV": 38.0, "100 eV": 37.1, "200 eV": 29.5, "500 eV": 17.4, "1000 eV": 10.5}, "its_peak": {"eV": 75, "Å²": 38.0}, "BEB_rate_coefficient_for_Maxwellian_electrons_m³_per_s": {"kT = 2 eV": {"value": 1.4e-15, "with_the_methods'_highest_and_lowest_ionisation_energies": [1.4e-15, 1.6e-15]}, "kT = 3 eV": {"value": 9.4e-15, "with_the_methods'_highest_and_lowest_ionisation_energies": [9.4e-15, 1e-14]}, "kT = 5 eV": {"value": 5.4e-14, "with_the_methods'_highest_and_lowest_ionisation_energies": [5.4e-14, 5.6e-14]}, "kT = 10 eV": {"value": 2.7e-13, "with_the_methods'_highest_and_lowest_ionisation_energies": [2.7e-13, 2.7e-13]}}, "on_G₀W₀'s_levels": {"G₀W₀_levels_[binding_eV,kinetic_eV,electrons,make-up]": [[7.9, 38.6, 2, "76% C 2p"], [8.5, 32.3, 4, "76% C 2p"], [8.8, 33.3, 2, "81% C 2p"], [9.1, 31.5, 2, "80% C 2p"], [10.1, 51.2, 2, "62% O 2p"], [10.3, 47.6, 2, "50% O 2p, 21% C 2p"], [12.3, 34.4, 4, "70% C 2p, 28% H 1s"], [12.5, 30.5, 6, "70% C 2p, 26% H 1s"], [12.7, 36.7, 4, "83% C 2p"], [13.3, 33.4, 6, "73% C 2p, 22% H 1s"], [13.6, 34.5, 4, "70% C 2p, 26% H 1s"], [14.3, 29.7, 4, "64% C 2p, 28% H 1s"], [14.5, 30.8, 2, "61% C 2p, 28% H 1s"], [14.5, 38.9, 2, "49% C 2p, 24% O 2p"], [14.9, 33.5, 4, "53% C 2p, 21% O 2p"], [15.1, 31.6, 2, "53% C 2p, 21% H 1s"], [16.6, 33.0, 4, "62% C 2p, 21% H 1s"], [17.6, 32.4, 4, "53% C 2p, 25% H 1s"], [18.0, 35.5, 4, "52% C 2p, 23% C 2s"], [20.4, 33.4, 2, "50% C 2s, 41% H 1s"], [21.3, 40.0, 4, "46% C 2s, 29% C 2p"], [21.3, 45.4, 2, "35% C 2s, 32% H 1s"], [22.3, 41.6, 4, "54% C 2s, 30% C 2p"], [23.7, 38.8, 4, "56% C 2s, 24% C 2p"], [26.8, 39.7, 4, "64% C 2s, 22% C 2p"], [29.2, 69.9, 2, "59% O 2s"], [35.8, 40.3, 6, "93% Zr 4p"], [60.0, 27.8, 2, "94% Zr 4s", "DFT's"], [279.6, 435.4, 28, "99% C 1s", "DFT's"], [522.0, 793.8, 2, "100% O 1s", "DFT's"]], "BEB_cross_section_Å²": {"8 eV": 0.0097, "10 eV": 1.37, "12 eV": 3.57, "15 eV": 8.41, "20 eV": 18.0, "30 eV": 31.5, "50 eV": 42.2, "70 eV": 44.2, "100 eV": 42.7, "200 eV": 33.6, "500 eV": 19.6, "1000 eV": 11.8}, "its_peak": {"eV": 72, "Å²": 44.2}, "BEB_rate_coefficient_for_Maxwellian_electrons_m³_per_s": {"kT = 2 eV": 1.9e-15, "kT = 3 eV": 1.2e-14, "kT = 5 eV": 7e-14, "kT = 10 eV": 3.3e-13}, "agreement": "Its first level, at 7.95 eV, is within 1% of ωB97M-V's vertical ionisation energy. Its peak is 16% above that on Hartree–Fock's levels, and its rate at kT = 3 eV is 32% above theirs."}, "in_ωB97M-V": {"dipole_moment_D": 1.77, "mean_polarisability_Å³": 29.2}, "atoms_in_ωB97X-D3(BJ)_Å": "Zr 0.000 0.000 0.000; C -1.447 -0.957 -1.802; C -2.046 -1.404 -0.595; C -3.395 -1.010 -0.069; C -1.125 -2.272 0.032; C 0.019 -2.406 -0.806; C -0.187 -1.607 -1.946; H -1.907 -0.276 -2.520; H -3.402 -1.013 1.030; H -4.168 -1.713 -0.420; H -3.676 -0.002 -0.408; H -1.265 -2.746 1.004; H 0.900 -3.010 -0.591; H 0.500 -1.490 -2.783; C 0.278 2.385 -0.752; C 1.252 2.191 0.261; C 1.295 2.862 1.606; C 2.189 1.247 -0.232; C 1.794 0.857 -1.535; C 0.606 1.562 -1.858; H -0.593 3.037 -0.676; H 2.091 3.624 1.638; H 1.494 2.135 2.408; H 0.342 3.360 1.830; H 3.061 0.881 0.307; H 2.317 0.145 -2.173; H 0.049 1.490 -2.791; C 1.378 -0.974 1.519; H 1.755 -0.221 2.234; H 0.816 -1.724 2.101; H 2.256 -1.481 1.085; C -2.051 1.719 1.893; O -1.285 0.757 1.249; H -1.719 1.848 2.939; H -3.120 1.431 1.911; H -1.979 2.703 1.391", "run_times": ["ωB97X-D3(BJ) relaxations of a neutral species, with its vibrations, and its single points in four functionals and with spin–orbit coupling, and its ions at that structure, its Hartree–Fock orbitals and its dipole in small fields, in PySCF (36 atoms): 2,637 s on 32 vCPUs (AMD EPYC).", "ωB97X-D3(BJ) single points of a neutral and its cation, with the neutral's Hartree–Fock orbitals and G0W0 levels, in PySCF (36 atoms): 1,201 s on 32 vCPUs (AMD EPYC)."]}